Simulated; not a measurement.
{"formula": "CsPd2F5", "space_group": "Imma", "property": "altermagnetism and spin splitting", "method": {"name": "r²SCAN", "program": "dft", "known_error": "Its classing of a given order agreed with a second analysis for all 137 antiferromagnets in our tests, and r²SCAN overstated the largest splitting by 40% in the one metal that we set against photoemission (Yang et al., arXiv:2405.12575)."}, "notes": ["A mean splitting is over a k-mesh with points where symmetry allows no splitting, which in our tests made it typically 5% too low, and can hide most of a small one.", "The remaining notes are on the crystal's structure and ground state.", "r²SCAN can choose the wrong magnetic order, or give one to a crystal that really has none."], "caution": "The crystal's structure or ground state is in some doubt; see the notes after the results.", "structure": {"cell": {"a": 6.47, "b": 7.925, "c": 10.732}, "sites": [["Cs", "4e", 0, 0.25, 0.6105], ["Pd", "4a", 0, 0, 0], ["Pd", "4c", 0.25, 0.25, 0.25], ["F", "4e", 0, 0.25, 0.9174], ["F", "16j", 0.2542, 0.0736, 0.1204]], "relaxed_in": "r²SCAN", "starting_structure": "a measured one from the Crystallography Open Database"}, "values": {"is_altermagnet": true, "largest_spin_moment_within_a_sphere_μB": 1.35, "wave_type": "d", "mean_splitting_in_the_top_1_eV_of_filled_states_eV": 0.048, "mean_splitting_in_the_bottom_1_eV_of_empty_states_eV": 0.096, "largest_splitting_in_those_filled_states_eV": 0.325, "is_clearly_below_other_sorts_of_order": true, "best_other_order_less_best_altermagnet_meV_per_magnetic_atom": 3.3}, "ground_state": {"method": "r²SCAN", "program": "dft", "energy_above_hull_meV_per_atom": 0, "magnetic_order": "antiferromagnetic"}, "notes_on_the_results": {"notes": ["In the calculated order, spins are opposed in all of the Pd1–Pd1 pairs at 3.96 Å. An element's sites are numbered as they come in the structure. The real crystal's pattern can be another.", "It is an altermagnet, of d-wave type. No translation or inversion takes one spin's atoms to the other's, but a twofold rotation does. So the two spins' bands are split, with a sign that changes across two surfaces through Γ. Of the orders that were searched, the best that isn't an altermagnet lies 3.3 meV per magnetic atom higher. That compares the best order of each sort on the structure and k-points of the search's rougher runs, and so leaves out what each gains by relaxing. An order that alternates from cell to cell is no altermagnet. For each of the 4 distinct ways to double the cell, the one that is most like this order was also run, with no atom moved from this order's own relaxed structure. The lowest of those, which alternates across the (101) planes, lies 3.3 meV per magnetic atom higher. The energy that is given for the best other order counts the lowest of the doubled cells too.", "The splittings leave out spin–orbit coupling, and are between each band and the same band of the other spin at its k-point. The largest splitting found in the top 1 eV of the filled states is 0.33 eV, between −0.95 and −0.63 eV from the valence top, at the zone-boundary point k = (0, 0.5, 0.5). Bands are paired in order of energy, which understates a splitting where they cross. Here k is in the reciprocal axes of the conventional cell.", "The remaining notes are on the crystal's structure and ground state.", "Without a U, the gap in r²SCAN of a compound with moments on an open d shell can be several times too narrow."]}, "run_times": {"this_property": ["r²SCAN single point, 5 runs (spin-polarised): from 16 s (16 atoms, 128 k-points) to 49 s (32 atoms, 64 k-points) on 16 vCPUs (AMD EPYC), summing to 2.9 min."]}}